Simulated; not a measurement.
{"series": "Mg on In in InAlP₂", "what_changes": "the dopant's concentration, and with it the shape of its ordered array", "about": "These values are gathered from the members' own records, and the series may have further members that aren't given here. A pair of members is compared in the methods that have both. The methods disagree on it if two put it in opposite orders, each by more than any stated margin, and it's otherwise too close to tell if one is within that margin. Signs are counted likewise. A percentage is null where the mean size is within the margin. Agreement between methods doesn't show that they're right.", "quantities": [{"quantity": "free electrons for each dopant, with holes negative", "methods_and_checks": ["Plane-wave PAW calculations in VASP 6.6.1 (our patched build) of ordered supercells with the undoped lattice, on r²SCAN's structures (with rVV10 in a layered host), with no spin–orbit coupling. Our own script unfolds their bands onto the host's."], "members": [{"member": "3.12% of the In sites (3.4×10²⁰ cm⁻³)", "note": "In TASK the conduction edge is another state than in the other methods.", "r²SCAN": -1.0, "TASK": -1.0, "LAK": -1.0}, {"member": "6.25% of the In sites (6.8×10²⁰ cm⁻³)", "note": "In TASK the conduction edge is another state than in the other methods.", "HSE06": -1.0, "r²SCAN": -1.0, "TASK": -1.0, "LAK": -1.0}, {"member": "12.5% of the In sites (1.4×10²¹ cm⁻³)", "note": "In TASK the conduction edge is another state than in the other methods.", "HSE06": -1.0, "r²SCAN": -1.0, "TASK": -1.0, "LAK": -1.0}], "agreement": {"margin": 0.15, "all methods": {"on_each_member's_sign": {"agree": 3, "disagree": 0}, "on_each_pair's_order": {"agree": 0, "disagree": 0, "too_close_to_tell": 3}}, "TASK against r²SCAN": {"on_each_member's_sign": {"agree": 3, "disagree": 0}, "on_each_pair's_order": {"agree": 0, "disagree": 0, "too_close_to_tell": 3}, "mean_difference": 0.0, "mean_absolute_difference_as_percent_of_the_mean_size": 0.0, "mean_absolute_difference_in_changes_between_members_as_percent_of_their_mean_size": null}, "LAK against r²SCAN": {"on_each_member's_sign": {"agree": 3, "disagree": 0}, "on_each_pair's_order": {"agree": 0, "disagree": 0, "too_close_to_tell": 3}, "mean_difference": 0.0, "mean_absolute_difference_as_percent_of_the_mean_size": 0.0, "mean_absolute_difference_in_changes_between_members_as_percent_of_their_mean_size": null}, "HSE06 against r²SCAN": {"on_each_member's_sign": {"agree": 2, "disagree": 0}, "on_each_pair's_order": {"agree": 0, "disagree": 0, "too_close_to_tell": 1}, "mean_difference": 0.0, "mean_absolute_difference_as_percent_of_the_mean_size": 0.0, "mean_absolute_difference_in_changes_between_members_as_percent_of_their_mean_size": null}}}, {"quantity": "the change in the gap between the host's band edges, at the undoped lattice, in eV", "methods_and_checks": ["Plane-wave PAW calculations in VASP 6.6.1 (our patched build) of ordered supercells with the undoped lattice, on r²SCAN's structures (with rVV10 in a layered host), with no spin–orbit coupling. Our own script unfolds their bands onto the host's. None of these functionals has the carriers' dynamical screening, which narrows a real doped crystal's gap, and only the hybrid has part of their exchange. The gap's narrowing by carriers missed our check: for Si in β-Ga₂O₃ and Zn in GaAs, HSE06 gave only about 12% of that inferred from measurements, and the meta-GGAs about 5%. For 11 isovalent dopants in tetrahedral hosts and In₂O₃, HSE06's change of gap, with the lattice free, always had the measured sign, and a median error of 0.02 eV, or 18% (15 to 34% in the meta-GGAs). It missed our check on the differences between one host's dopants. The array's shape matters. For 147 dopants in two shapes of cell, scaled to one concentration, r²SCAN's change of gap differed by a median of 0.012 eV (28% of it), and for one in ten by over 0.04 eV, or more than its own size. The edges are the host's own, at Γ and at M, and each is the mean of any states that the dopant splits, at one k-point of the cell. Its own states, a split-off one or another valley may lie further into the gap."], "members": [{"member": "3.12% of the In sites (3.4×10²⁰ cm⁻³)", "note": "In TASK the conduction edge is another state than in the other methods.", "r²SCAN": 0.002, "TASK": 0.014, "LAK": 0.0}, {"member": "6.25% of the In sites (6.8×10²⁰ cm⁻³)", "note": "In TASK the conduction edge is another state than in the other methods.", "HSE06": -0.016, "r²SCAN": 0.019, "TASK": 0.059, "LAK": 0.017}, {"member": "12.5% of the In sites (1.4×10²¹ cm⁻³)", "note": "In TASK the conduction edge is another state than in the other methods.", "HSE06": 0.011, "r²SCAN": 0.051, "TASK": 0.147, "LAK": 0.05}], "agreement": {"margin": 0.01, "all methods": {"on_each_member's_sign": {"agree": 1, "disagree": 1, "too_close_to_tell": 1}, "on_each_pair's_order": {"agree": 3, "disagree": 0}}, "TASK against r²SCAN": {"on_each_member's_sign": {"agree": 2, "disagree": 0, "too_close_to_tell": 1}, "on_each_pair's_order": {"agree": 3, "disagree": 0}, "mean_difference": 0.0493, "mean_absolute_difference_as_percent_of_the_mean_size": 205.6, "mean_absolute_difference_in_changes_between_members_as_percent_of_their_mean_size": 171.4}, "LAK against r²SCAN": {"on_each_member's_sign": {"agree": 2, "disagree": 0, "too_close_to_tell": 1}, "on_each_pair's_order": {"agree": 3, "disagree": 0}, "mean_difference": -0.00167, "mean_absolute_difference_as_percent_of_the_mean_size": 6.9, "mean_absolute_difference_in_changes_between_members_as_percent_of_their_mean_size": 2.0}, "HSE06 against r²SCAN": {"on_each_member's_sign": {"agree": 1, "disagree": 1}, "on_each_pair's_order": {"agree": 1, "disagree": 0}, "mean_difference": -0.0375, "mean_absolute_difference_as_percent_of_the_mean_size": 107.1, "mean_absolute_difference_in_changes_between_members_as_percent_of_their_mean_size": 15.6}}}, {"quantity": "the change in the gap once the lattice is free, in eV", "methods_and_checks": ["Plane-wave PAW calculations in VASP 6.6.1 (our patched build) of ordered supercells with the undoped lattice, on r²SCAN's structures (with rVV10 in a layered host), with no spin–orbit coupling. Our own script unfolds their bands onto the host's. None of these functionals has the carriers' dynamical screening, which narrows a real doped crystal's gap, and only the hybrid has part of their exchange. The gap's narrowing by carriers missed our check: for Si in β-Ga₂O₃ and Zn in GaAs, HSE06 gave only about 12% of that inferred from measurements, and the meta-GGAs about 5%. For 11 isovalent dopants in tetrahedral hosts and In₂O₃, HSE06's change of gap, with the lattice free, always had the measured sign, and a median error of 0.02 eV, or 18% (15 to 34% in the meta-GGAs). It missed our check on the differences between one host's dopants. The array's shape matters. For 147 dopants in two shapes of cell, scaled to one concentration, r²SCAN's change of gap differed by a median of 0.012 eV (28% of it), and for one in ten by over 0.04 eV, or more than its own size. The edges are the host's own, at Γ and at M, and each is the mean of any states that the dopant splits, at one k-point of the cell. Its own states, a split-off one or another valley may lie further into the gap. To that is added the undoped host's change of gap, in r²SCAN, under the strain that would free the doped cell."], "members": [{"member": "3.12% of the In sites (3.4×10²⁰ cm⁻³)", "note": "In TASK the conduction edge is another state than in the other methods.", "r²SCAN": -0.011, "LAK": -0.013}, {"member": "6.25% of the In sites (6.8×10²⁰ cm⁻³)", "note": "In TASK the conduction edge is another state than in the other methods.", "HSE06": -0.039, "r²SCAN": -0.004, "LAK": -0.006}, {"member": "12.5% of the In sites (1.4×10²¹ cm⁻³)", "note": "In TASK the conduction edge is another state than in the other methods.", "HSE06": -0.027, "r²SCAN": 0.013, "LAK": 0.012}], "agreement": {"margin": 0.01, "all methods": {"on_each_member's_sign": {"agree": 1, "disagree": 1, "too_close_to_tell": 1}, "on_each_pair's_order": {"agree": 2, "disagree": 0, "too_close_to_tell": 1}}, "LAK against r²SCAN": {"on_each_member's_sign": {"agree": 2, "disagree": 0, "too_close_to_tell": 1}, "on_each_pair's_order": {"agree": 2, "disagree": 0, "too_close_to_tell": 1}, "mean_difference": -0.00167, "mean_absolute_difference_as_percent_of_the_mean_size": null, "mean_absolute_difference_in_changes_between_members_as_percent_of_their_mean_size": 4.2}, "HSE06 against r²SCAN": {"on_each_member's_sign": {"agree": 0, "disagree": 1, "too_close_to_tell": 1}, "on_each_pair's_order": {"agree": 1, "disagree": 0}, "mean_difference": -0.0375, "mean_absolute_difference_as_percent_of_the_mean_size": null, "mean_absolute_difference_in_changes_between_members_as_percent_of_their_mean_size": 29.4}}}, {"quantity": "the Fermi level's depth into the valence band, in eV", "methods_and_checks": ["Plane-wave PAW calculations in VASP 6.6.1 (our patched build) of ordered supercells with the undoped lattice, on r²SCAN's structures (with rVV10 in a layered host), with no spin–orbit coupling. Our own script unfolds their bands onto the host's. The rise of the absorption edge, or of the Fermi level over the valence edge, missed our check: for 10 donors in oxides and GaN, HSE06's was always above the measured one, by a median of 0.24 eV, or 82%, and the meta-GGAs' by 0.23 to 0.29 eV. It had the right order in 39 of the 41 pairs of one lab's samples that differ by over 0.05 eV. Between two shapes of cell, for 120 donors and acceptors in r²SCAN, the dopant's effect on the Fermi level differed by a median of 0.006 eV (2% of its depth), and for one in ten by over 0.04 eV (9%). Its effect on the mass differed by under 4% of the mass for nine in ten."], "members": [{"member": "3.12% of the In sites (3.4×10²⁰ cm⁻³)", "note": "In TASK the conduction edge is another state than in the other methods.", "r²SCAN": 0.14, "TASK": 0.144, "LAK": 0.131}, {"member": "6.25% of the In sites (6.8×10²⁰ cm⁻³)", "note": "In TASK the conduction edge is another state than in the other methods.", "HSE06": 0.22, "r²SCAN": 0.198, "TASK": 0.203, "LAK": 0.187}, {"member": "12.5% of the In sites (1.4×10²¹ cm⁻³)", "note": "In TASK the conduction edge is another state than in the other methods.", "HSE06": 0.285, "r²SCAN": 0.26, "TASK": 0.268, "LAK": 0.248}], "agreement": {"margin": 0.03, "all methods": {"on_each_member's_sign": {"agree": 3, "disagree": 0}, "on_each_pair's_order": {"agree": 3, "disagree": 0}}, "TASK against r²SCAN": {"on_each_member's_sign": {"agree": 3, "disagree": 0}, "on_each_pair's_order": {"agree": 3, "disagree": 0}, "mean_difference": 0.00567, "mean_absolute_difference_as_percent_of_the_mean_size": 2.8, "mean_absolute_difference_in_changes_between_members_as_percent_of_their_mean_size": 3.3}, "LAK against r²SCAN": {"on_each_member's_sign": {"agree": 3, "disagree": 0}, "on_each_pair's_order": {"agree": 3, "disagree": 0}, "mean_difference": -0.0107, "mean_absolute_difference_as_percent_of_the_mean_size": 5.4, "mean_absolute_difference_in_changes_between_members_as_percent_of_their_mean_size": 2.5}, "HSE06 against r²SCAN": {"on_each_member's_sign": {"agree": 2, "disagree": 0}, "on_each_pair's_order": {"agree": 1, "disagree": 0}, "mean_difference": 0.0235, "mean_absolute_difference_as_percent_of_the_mean_size": 10.3, "mean_absolute_difference_in_changes_between_members_as_percent_of_their_mean_size": 4.8}}}, {"quantity": "the holes' optical mass, in free electron masses", "methods_and_checks": ["Plane-wave PAW calculations in VASP 6.6.1 (our patched build) of ordered supercells with the undoped lattice, on r²SCAN's structures (with rVV10 in a layered host), with no spin–orbit coupling. Our own script unfolds their bands onto the host's. The masses missed our check against measured plasma energies: for 10 pairs of host and dopant, HSE06's median error was 32%, and the meta-GGAs' 19 to 34%. In HSE06, Mo in In₂O₃ got no mass, and counts as a miss. P in Ge was within 1%, Sn in In₂O₃ about 10% too light, C in GaAs 45% too heavy, and Nb in SrTiO₃ 65% too light. Two labs' masses for Al in ZnO themselves differ by a factor of 1.8. Between two shapes of cell, for 120 donors and acceptors in r²SCAN, the dopant's effect on the Fermi level differed by a median of 0.006 eV (2% of its depth), and for one in ten by over 0.04 eV (9%). Its effect on the mass differed by under 4% of the mass for nine in ten."], "members": [{"member": "3.12% of the In sites (3.4×10²⁰ cm⁻³)", "note": "In TASK the conduction edge is another state than in the other methods.", "r²SCAN": 0.606, "TASK": 0.599, "LAK": 0.657}, {"member": "6.25% of the In sites (6.8×10²⁰ cm⁻³)", "note": "In TASK the conduction edge is another state than in the other methods.", "HSE06": 0.639, "r²SCAN": 0.69, "TASK": 0.677, "LAK": 0.729}, {"member": "12.5% of the In sites (1.4×10²¹ cm⁻³)", "note": "In TASK the conduction edge is another state than in the other methods.", "HSE06": 0.707, "r²SCAN": 0.754, "TASK": 0.741, "LAK": 0.797}], "agreement": {"margin": 0.06, "all methods": {"on_each_member's_sign": {"agree": 3, "disagree": 0}, "on_each_pair's_order": {"agree": 3, "disagree": 0}}, "TASK against r²SCAN": {"on_each_member's_sign": {"agree": 3, "disagree": 0}, "on_each_pair's_order": {"agree": 3, "disagree": 0}, "mean_difference": -0.011, "mean_absolute_difference_as_percent_of_the_mean_size": 1.6, "mean_absolute_difference_in_changes_between_members_as_percent_of_their_mean_size": 4.1}, "LAK against r²SCAN": {"on_each_member's_sign": {"agree": 3, "disagree": 0}, "on_each_pair's_order": {"agree": 3, "disagree": 0}, "mean_difference": 0.0443, "mean_absolute_difference_as_percent_of_the_mean_size": 6.5, "mean_absolute_difference_in_changes_between_members_as_percent_of_their_mean_size": 8.1}, "HSE06 against r²SCAN": {"on_each_member's_sign": {"agree": 2, "disagree": 0}, "on_each_pair's_order": {"agree": 1, "disagree": 0}, "mean_difference": -0.049, "mean_absolute_difference_as_percent_of_the_mean_size": 6.8, "mean_absolute_difference_in_changes_between_members_as_percent_of_their_mean_size": 6.2}}}, {"quantity": "the holes' optical mass over that of the undoped host's rigid bands with as many, less one, in %", "methods_and_checks": ["Plane-wave PAW calculations in VASP 6.6.1 (our patched build) of ordered supercells with the undoped lattice, on r²SCAN's structures (with rVV10 in a layered host), with no spin–orbit coupling. Our own script unfolds their bands onto the host's. Between two shapes of cell, for 120 donors and acceptors in r²SCAN, the dopant's effect on the Fermi level differed by a median of 0.006 eV (2% of its depth), and for one in ten by over 0.04 eV (9%). Its effect on the mass differed by under 4% of the mass for nine in ten."], "members": [{"member": "3.12% of the In sites (3.4×10²⁰ cm⁻³)", "note": "In TASK the conduction edge is another state than in the other methods.", "r²SCAN": 4.0, "TASK": 4.0, "LAK": 4.0}, {"member": "6.25% of the In sites (6.8×10²⁰ cm⁻³)", "note": "In TASK the conduction edge is another state than in the other methods.", "HSE06": 1.0, "r²SCAN": 5.0, "TASK": 6.0, "LAK": 5.0}, {"member": "12.5% of the In sites (1.4×10²¹ cm⁻³)", "note": "In TASK the conduction edge is another state than in the other methods.", "HSE06": 7.0, "r²SCAN": 10.0, "TASK": 10.0, "LAK": 10.0}], "agreement": {"margin": 8.0, "all methods": {"on_each_member's_sign": {"agree": 0, "disagree": 0, "too_close_to_tell": 3}, "on_each_pair's_order": {"agree": 0, "disagree": 0, "too_close_to_tell": 3}}, "TASK against r²SCAN": {"on_each_member's_sign": {"agree": 1, "disagree": 0, "too_close_to_tell": 2}, "on_each_pair's_order": {"agree": 0, "disagree": 0, "too_close_to_tell": 3}, "mean_difference": 0.333, "mean_absolute_difference_as_percent_of_the_mean_size": null, "mean_absolute_difference_in_changes_between_members_as_percent_of_their_mean_size": null}, "LAK against r²SCAN": {"on_each_member's_sign": {"agree": 1, "disagree": 0, "too_close_to_tell": 2}, "on_each_pair's_order": {"agree": 0, "disagree": 0, "too_close_to_tell": 3}, "mean_difference": 0.0, "mean_absolute_difference_as_percent_of_the_mean_size": null, "mean_absolute_difference_in_changes_between_members_as_percent_of_their_mean_size": null}, "HSE06 against r²SCAN": {"on_each_member's_sign": {"agree": 0, "disagree": 0, "too_close_to_tell": 2}, "on_each_pair's_order": {"agree": 0, "disagree": 0, "too_close_to_tell": 1}, "mean_difference": -3.5, "mean_absolute_difference_as_percent_of_the_mean_size": null, "mean_absolute_difference_in_changes_between_members_as_percent_of_their_mean_size": null}}}, {"quantity": "the lattice's mean linear strain over the dopants' density, in Å³", "methods_and_checks": ["r²SCAN in VASP 6.6.1 (our patched build): the stress of an ordered supercell, relaxed at the undoped lattice, over the host's stiffness. Against measured lattices, for 17 dopants in Si, Ge, diamond, GaAs, GaSb and two oxides, the median error in the strain over the dopants' density was 0.25 Å³, or 9%, with every sign right, which passed our check. In those oxides, Nb's in SrTiO₃ was 1% too large, and Sn's in In₂O₃ 37% too small. It has no layered host."], "members": [{"member": "3.12% of the In sites (3.4×10²⁰ cm⁻³)", "note": "In TASK the conduction edge is another state than in the other methods.", "r²SCAN": -0.9}, {"member": "6.25% of the In sites (6.8×10²⁰ cm⁻³)", "note": "In TASK the conduction edge is another state than in the other methods.", "r²SCAN": -0.87}, {"member": "12.5% of the In sites (1.4×10²¹ cm⁻³)", "note": "In TASK the conduction edge is another state than in the other methods.", "r²SCAN": -0.84}]}]}